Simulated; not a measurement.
{"material": "amorphous As₁₀Se₇₆S₁₄", "nominal_atomic_percent": {"As": 10.0, "S": 14.0, "Se": 76.0}, "how_its_cells_were_made": "A learned potential (a NEP) cooled 6 melts of about 100 atoms (starting temperature 1200 K) at 0.7 K/ps, under 0.3 GPa, and another, PET-MAD, annealed them. VASP, in r²SCAN+rVV10 without spin, then relaxed each glass's atoms and volume at 0 K. The melts were cooled under a load, which was chosen to bring six trial glasses near their measured densities. So fast a quench leaves more disorder than a real glass has, and the composition may really crystallise or unmix.", "cell": "Number 1 of 6. One cell's values scatter about the glass's.", "atoms_in_the_cell": {"As": 10, "S": 14, "Se": 76}, "structure": {"method": "A learned potential's quench, last relaxed in r²SCAN+rVV10 by our DFT code.", "cubic_cell_side_angstrom": 14.499, "positions_angstrom": {"As": [[1.79, 7.17, 3.81], [10.15, 6.67, 14.45], [5.31, 11.63, 6.21], [7.32, 7.71, 3.63], [11.63, 13.26, 2.01], [6.59, 3.79, 11.13], [2.82, 7.23, 9.78], [5.71, 2.07, 0.88], [7.04, 4.12, 3.4], [6.84, 8.8, 11.96]], "S": [[12.54, 10.15, 13.97], [10.39, 6.11, 6.78], [5.4, 10.32, 4.37], [3.91, 4.0, 6.42], [10.77, 14.29, 3.86], [2.43, 3.77, 0.37], [1.66, 2.37, 1.64], [2.58, 2.95, 7.57], [1.35, 4.91, 4.15], [7.52, 3.37, 1.27], [13.0, 6.31, 9.18], [13.64, 1.72, 4.64], [8.7, 12.59, 7.94], [12.18, 2.83, 7.95]], "Se": [[3.37, 12.84, 5.41], [3.21, 3.75, 4.32], [13.41, 10.6, 4.39], [0.49, 0.62, 13.56], [5.26, 1.35, 3.23], [8.45, 10.11, 13.26], [11.65, 3.91, 2.79], [13.81, 11.98, 14.19], [13.7, 12.42, 7.85], [8.36, 8.78, 5.57], [2.08, 1.09, 10.2], [6.82, 11.52, 3.13], [12.16, 3.34, 4.96], [9.96, 1.68, 0.92], [3.93, 6.73, 13.24], [12.5, 14.38, 5.2], [4.2, 10.02, 7.66], [5.89, 7.0, 8.08], [8.38, 7.02, 11.31], [2.17, 7.32, 6.16], [4.54, 4.18, 0.99], [13.61, 6.73, 13.28], [12.79, 8.88, 1.24], [9.59, 1.57, 11.44], [10.85, 6.71, 8.85], [5.39, 12.8, 1.82], [14.14, 8.15, 8.7], [14.07, 9.38, 10.69], [12.04, 0.63, 0.54], [5.74, 7.97, 14.02], [11.98, 10.45, 10.43], [9.75, 3.56, 10.24], [1.68, 5.17, 10.32], [4.48, 3.04, 12.06], [8.31, 2.62, 4.81], [4.77, 11.29, 0.06], [5.62, 12.7, 9.51], [5.14, 6.7, 10.3], [1.16, 13.98, 11.66], [6.1, 3.31, 8.77], [2.1, 9.61, 6.67], [7.32, 5.08, 7.89], [8.79, 5.77, 3.48], [10.55, 7.89, 5.47], [4.59, 12.92, 12.92], [2.67, 13.85, 7.41], [6.6, 12.45, 11.66], [7.24, 14.12, 8.62], [12.86, 6.02, 2.55], [1.47, 12.14, 8.51], [2.5, 8.17, 11.98], [13.7, 2.93, 11.14], [9.03, 8.74, 0.58], [12.91, 1.46, 9.54], [9.97, 2.73, 8.03], [4.04, 7.11, 2.88], [1.53, 11.35, 14.43], [8.0, 9.36, 9.13], [8.41, 5.56, 13.19], [5.44, 6.64, 4.71], [11.46, 7.07, 12.46], [7.26, 1.67, 12.05], [0.22, 12.28, 3.37], [13.5, 4.46, 14.17], [9.0, 11.35, 9.77], [7.41, 0.64, 3.83], [12.02, 3.36, 12.83], [13.33, 6.75, 4.61], [1.03, 4.39, 8.22], [9.42, 12.62, 1.25], [11.62, 10.02, 2.97], [8.68, 14.48, 14.45], [12.58, 12.65, 9.88], [2.15, 0.38, 0.79], [1.92, 11.09, 2.34], [4.36, 1.05, 10.74]]}}, "density": {"method": "The volume that VASP's r²SCAN+rVV10 gave after the learned potential's quench.", "known_error": "It was about 4% under the measured density in 32 chalcogenide glasses and films.", "g_per_cm3": 3.92}, "thermal_conductivity": {"method": "Calculated by the harmonic theory of Allen and Feldman, in r²SCAN+rVV10 without spin, by our plane-wave PAW DFT code. That relaxed the cell's atoms again at its volume, to 0.003 eV/Å, and found its force constants by perturbation theory, at 300 eV and Γ. They were interpolated to 4×4×4 wavevectors. The long-ranged forces of the Born charges are left out in this cell, where the filled and empty levels at that k-point, which may be a defect's, lie within 0.5 eV, and the levels there are smeared by 0.05 eV. A mode's diffusivity sums its couplings to the others by the heat flux, and we gave that sum's delta function a Gaussian's standard deviation of 0.36 meV, which is four spacings of the lower half of the modes. The modes have Bose–Einstein statistics, and the structure is frozen at every temperature. Anharmonicity, the long free paths of sound waves, any electrons' heat and a film's interfaces are left out.", "known_error": "It usually reads low, and it failed its check on changes. For about 35 chalcogenide glasses and films at room temperature, it gave a median of about 0.75 of the measured value, and 0.6 to 1.15 for eight in ten. Most bulk selenides read about 0.7, as did Ge₂Sb₂Te₅, the best-measured film, while one laboratory's films and two Te-rich glasses mostly read high. It followed the changes among bulk Ge–Ga–Se glasses, but among like tellurides it did worse than assuming none. Other temperatures are unchecked, and many such glasses soften or crystallise below 600 K.", "at_300_k_w_per_m_k": 0.122, "along_x_y_and_z_at_300_k_w_per_m_k": [0.127, 0.124, 0.114], "by_temperature_w_per_m_k": {"100 K": 0.115, "150 K": 0.119, "200 K": 0.12, "250 K": 0.121, "300 K": 0.122, "400 K": 0.122, "500 K": 0.122, "600 K": 0.123}}, "run_times": ["r²SCAN+rVV10 relaxation, perturbation theory and Allen–Feldman sums in our DFT code (100 atoms): 1,043 s on 16 vCPUs (AMD EPYC)."]}